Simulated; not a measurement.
{"formula": "Ba3SrS4", "space_group": "Cmmm", "property": "Seebeck coefficient against doping and temperature", "of": {"carriers": "holes"}, "method": {"name": "Boltzmann equation at a constant relaxation time, on r²SCAN's bands with spin–orbit coupling and without rVV10", "program": "The DFT code and BoltzTraP2 26.3.1", "known_error": "In our only tests with gaps over 1 eV in r²SCAN, on three oxides and TiCoSb, whose gaps reach 2.2 eV, it fell short of all 14 measured coefficients, typically by a third."}, "notes": ["BoltzTraP2 interpolated the bands from 240 k-points that symmetry leaves distinct, and misses further points near the edges by about 2 meV.", "Each mass is that of one parabolic band with as many holes and the same conductivity or Seebeck coefficient.", "The values without an axis are for grains of all orientations side by side.", "While one sign of carrier conducts, the coefficient depends on how the relaxation time changes with energy, and not on its length. The second set of values has scattering in proportion to the density of states, which in doped crystals missed measurements by more, nearly always falling short, and sometimes had the wrong sign.", "Doping only moves the Fermi level in the static crystal's bands, which is crude at 10²¹ per cm³. Phonon drag and polarons are left out, and whether the crystal can be so doped or so heated isn't calculated.", "The remaining notes are on the crystal's structure and ground state.", "The gap in r²SCAN+rVV10 is typically 20 to 30% too narrow, by our tests."], "caution": "Some of these results are doubtful; see the notes after them.", "structure": {"cell": {"a": 8.916, "b": 12.602, "c": 4.456}, "sites": [["Ba", "2a", 0, 0, 0], ["Ba", "4f", 0.25, 0.25, 0.5], ["Sr", "2b", 0.5, 0, 0], ["S", "4h", 0.2591, 0, 0.5], ["S", "4i", 0, 0.255, 0]], "relaxed_in": "r²SCAN+rVV10", "starting_structure": "a calculated one from the Alexandria database"}, "values": {"net_doping_per_cm3": [1e+18, 1e+19, 1e+20, 1e+21], "seebeck_coefficient_microvolt_per_K": {"300 K": [600, 404, 226, 107], "600 K": [738, 540, 346, 174], "900 K": [800, 601, 404, 216]}, "seebeck_coefficient_with_scattering_by_density_of_states_microvolt_per_K": {"300 K": [494, 300, 127, 39], "600 K": [624, 427, 236, 88], "900 K": [702, 503, 308, 134]}, "seebeck_coefficient_by_axis_microvolt_per_K": {"a": {"300 K": [591, 395, 218, 105], "600 K": [734, 536, 343, 174], "900 K": [799, 601, 404, 217]}, "b": {"300 K": [622, 426, 243, 110], "600 K": [747, 549, 353, 174], "900 K": [800, 601, 404, 212]}, "c": {"300 K": [591, 395, 218, 105], "600 K": [734, 536, 343, 174], "900 K": [800, 601, 404, 217]}}, "conductivity_over_relaxation_time_1e18_per_ohm_m_s": {"300 K": [0.028, 0.28, 2.7, 24], "600 K": [0.023, 0.23, 2.3, 21], "900 K": [0.02, 0.2, 1.9, 18]}, "conductivity_over_relaxation_time_by_axis_1e18_per_ohm_m_s": {"a": {"300 K": [0.029, 0.29, 2.8, 23], "600 K": [0.023, 0.23, 2.3, 20], "900 K": [0.019, 0.19, 1.9, 18]}, "b": {"300 K": [0.025, 0.25, 2.6, 26], "600 K": [0.024, 0.24, 2.4, 23], "900 K": [0.02, 0.2, 2.0, 19]}, "c": {"300 K": [0.03, 0.29, 2.8, 23], "600 K": [0.023, 0.23, 2.3, 20], "900 K": [0.019, 0.19, 1.9, 18]}}, "fermi_level_below_the_valence_band_top_eV": {"300 K": [-0.1, -0.04, 0.02, 0.13], "600 K": [-0.29, -0.17, -0.05, 0.1], "900 K": [-0.51, -0.33, -0.15, 0.05]}, "conductivity_mass_in_electron_masses": {"300 K": [1.0, 1.0, 1.0, 1.2], "600 K": [1.2, 1.2, 1.2, 1.3], "900 K": [1.4, 1.4, 1.5, 1.6]}, "seebeck_mass_in_electron_masses": {"300 K": [2.3, 2.3, 2.6, 3.9], "600 K": [3.3, 3.3, 3.4, 3.8], "900 K": [3.6, 3.6, 3.6, 3.7]}, "highest_power_factor_over_relaxation_time_1e10_W_per_m_K2_s": {"300 K": 27, "600 K": 64, "900 K": 84}, "doping_at_that_power_factor_per_cm3": {"300 K": 1e+21, "600 K": 1e+21, "900 K": 1e+21}, "seebeck_coefficient_at_that_power_factor_microvolt_per_K": {"300 K": 107, "600 K": 174, "900 K": 216}, "gap_of_these_bands_eV": 2.52}, "ground_state": {"method": "r²SCAN+rVV10", "program": "dft", "energy_above_hull_meV_per_atom": 15, "magnetic_order": "none"}, "notes_on_the_results": {"notes": ["The bands have a gap of 2.52 eV, against a gap of 2.57 eV without spin–orbit coupling.", "Within 0.3 eV of their top, the valence bands have maxima at Γ (one valley, shared by 2 bands), at the zone-boundary point k = (0, 1, 0.5) (one valley, 0.06 eV lower), at the zone-boundary point k = (0, 1, 0.5) (one valley, 0.13 eV lower), at Γ (one valley, 0.15 eV lower) and further off at other points. Here k is in the reciprocal axes of the conventional cell. Valleys with a barrier of under 15 meV between them count as one.", "The highest power factor is sought among the dopings of 10¹⁷ to 10²¹ per cm³ that give the coefficient the carriers' own sign, and leave the Fermi level within 0.5 eV of the gap. At 300, 600 and 900 K it is still rising at one of those limits."]}, "run_times": {"this_property": ["r²SCAN single point, 2 runs (8 atoms): 7 s (45 k-points) and 9 s (144 k-points) on 4 vCPUs (AMD EPYC).", "r²SCAN single point with band energies, 2 runs (8 atoms, 45 k-points): 13 s (bands at 63 k-points) and 22 s (bands at 16 k-points) on 4 vCPUs (AMD EPYC).", "r²SCAN+SOC single point with band energies, 3 runs (8 atoms, 45 k-points): from 6 s (bands at 33 k-points) to 21 s (bands at 112 k-points) on 16 vCPUs (AMD EPYC), summing to 46 s.", "BoltzTraP2, band interpolation and Boltzmann transport (8 atoms, 12 bands, 240 irreducible k-points): 6 s on 4 vCPUs (AMD EPYC).", "BoltzTraP2, band interpolation and search for valleys (8 atoms, 12 bands, 240 irreducible k-points): 3 s on 4 vCPUs (AMD EPYC).", "Together these used 16 vCPU-minutes."]}}